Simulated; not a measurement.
{"formula": "Ca8IrPd2", "space_group": "C2/m", "property": "Bader charges", "method": {"name": "r²SCAN, with Bader's analysis of the density", "program": "our DFT code", "known_error": "In our tests on over 100 crystals, our DFT code's and VASP's mean charges of an element differed by 0.01 e in the median, and by about 0.3 e at most, in perchlorates, where our DFT code's match a calculation with all the electrons."}, "notes": ["Sites are numbered by element in the order of the structure's list, and are given only where an element's atoms differ by 0.05 e or more.", "A Bader charge is not an oxidation state: in a salt it's usually smaller, and in an alloy it also counts how the atoms share the space.", "Our own script averages the atoms' charges, and gives any maximum of the density on a bond between two like atoms of a non-metal or metalloid to those atoms.", "Electrons between the atoms, as in an electride, count as an atom's unless the density has a maximum there.", "The values leave out spin–orbit coupling."], "values": {"mean_charges_e": {"Ca": 1.15, "Ir": -3.58, "Pd": -2.82}, "charges_of_unlike_sites_e": {"Ca1": 1.07, "Ca2": 1.21, "Ca3": 1.16, "Ca4": 1.17}, "mean_basin_volumes_Å3": {"Ca": 18.2, "Ir": 60.6, "Pd": 52.8}}, "structure": {"cell": {"a": 18.521, "b": 5.001, "c": 7.043, "beta": 106.93}, "sites": [["Ca", "4i", 0.091, 0, 0.4232], ["Ca", "4i", 0.1623, 0, 0.9599], ["Ca", "4i", 0.29, 0, 0.6831], ["Ca", "4i", 0.4667, 0, 0.1908], ["Ir", "2a", 0, 0, 0], ["Pd", "4i", 0.3147, 0, 0.2933]], "relaxed_in": "r²SCAN", "starting_structure": "a calculated one from the Alexandria database"}, "ground_state": {"method": "r²SCAN", "program": "our DFT code", "energy_above_hull_meV_per_atom": 76, "magnetic_order": "none"}, "run_times": {"this_property": ["Our DFT code, r²SCAN single point with Bader charges (11 atoms, 336 k-points): 16 s on 16 vCPUs (Intel Xeon)."]}}